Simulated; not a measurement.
{"formula": "Co3S4", "space_group": "Fd-3m", "property": "relaxed structure and ground state", "method": {"name": "BLYP", "program": "dft", "in_general": "The crystal is relaxed with density functional theory in a plane-wave PAW code, using BLYP, a GGA functional, with spin. DFT starts from a learned potential's guess (PET-MAD or PET-OMat) where that lies near the starting structure, and from the starting structure too where the guess goes far. A few collinear magnetic orders are tried wherever a moment survives, and the relaxation keeps the starting symmetry unless such an order lowers it. All this is at 0 K, for perfectly ordered crystals, without zero-point energy, spin–orbit coupling, a Hubbard U or long-range dispersion forces.", "caveats": ["The ground state's runs didn't search the filling of the open d or f shell, so a state of lower energy, perhaps with a gap, may have been missed."]}, "values": {"volume_Å3_per_atom": 15.76, "density_g_per_cm3": 4.59, "formation_energy_eV_per_atom": -0.413, "band_gap_eV": 0.07, "least_direct_gap_eV": 0.16, "magnetic_order": "antiferromagnetic", "net_spin_moment_μB_per_formula_unit": 0.0, "largest_atomic_spin_moment_μB": 1.44}, "structure": {"origin_choice": 2, "cell": {"a": 9.592}, "sites": [["Co", "8a", 0.125, 0.125, 0.125], ["Co", "16d", 0.5, 0.5, 0.5], ["S", "32e", 0.2601, 0.2601, 0.2601]], "relaxed_in": "BLYP", "starting_structure": "a measured one from the Crystallography Open Database", "before_relaxation": {"space_group": "Fd-3m", "origin_choice": 2, "cell": {"a": 9.401}, "sites": [["Co", "8a", 0.125, 0.125, 0.125], ["Co", "16d", 0.5, 0.5, 0.5], ["S", "32e", 0.26, 0.26, 0.26]]}}, "measured": ["Measured at an unlisted temperature: a = 9.401 Å (Lundqvist and Westgren, Zeitschrift für anorganische und allgemeine Chemie, 1938; COD 1011005). Cells that old were often given in kX units, and so may be 0.2% too short. The relaxed volume is 6.2% larger. In the measured cell, the relaxed fractional coordinates put every atom within 0.01 Å of its measured place."], "notes_on_the_results": {"notes": ["Relaxed Co₃S₄: space group Fd-3m, 14 atoms in the primitive cell, 15.76 Å³ per atom, 4.59 g/cm³", "Neighbours: Co1 has 4 S at 2.24 Å [CoS₄ tetrahedron]. Co2 has 6 S at 2.31 Å [CoS₆ octahedron, angles 85 to 95°]. S has 4 Co (1 at 2.24 and 3 at 2.31 Å). The shortest Co–Co distance is 3.39 Å.", "Formation energy: −0.413 eV per atom, from ferromagnetic hcp Co (space group P6_3/mmc) and orthorhombic S₈ (space group Fddd).", "Magnetism: antiferromagnetic, with no net moment. Spins are opposed in all of the Co1–Co1 pairs at 4.15 Å. The spins form alternating (100) layers, 2.4 Å apart. The moments within atomic spheres, whose radii are about 0.4 of each atom's shortest bond and so grow with it, are Co1 ±1.44 μB. A first search missed these moments, which only some starts reach. DFT often gives such a metal moments that the real one lacks, so these may not be real.", "This is the lowest state found from 13 collinear starts. On the structure relaxed from parallel spins, rougher runs with fewer k-points give the states these energies in meV per magnetic atom, by the share of Co1–Co1 pairs that are opposed: this order (all at 4.12 Å), −43; 3/4 at 4.12 Å (0.9 μB on Co), −10.0; half at 4.12 Å (0.8 μB on Co), −4.5; 1/4 at 4.12 Å (0.4 μB on Co), −1.0; no moments, 0. With each relaxed and with the full k-points, this state lies 82 meV per magnetic atom below the state without moments. The list leaves out further states, from −0.4 up. The atoms that count as magnetic here are 1/3 of the Co.", "Band gap (BLYP): 0.07 eV, indirect, from L to a point near k = (1, 0.12, 0.12). The least direct gap is 0.16 eV, at W. Here k is in the reciprocal axes of the conventional cell."]}, "run_times": {"this_calculation": ["BLYP single point, 18 runs (14 atoms): from 6 s (5×5×5 k-mesh, spin-polarised, light settings) to 20 s (432 k-points, spin-polarised) on 4 vCPUs, summing to 3.2 min.", "BLYP single point, 5 runs (28 atoms, 108 k-points, spin-polarised, light settings): 7 to 30 s each on 16 vCPUs, summing to 80 s.", "BLYP relaxation, 2 runs (14 atoms): 7 s (6×6×6 k-mesh, 5 steps) and 15 s (4×4×4 k-mesh, spin-polarised, 6 steps) on 4 vCPUs.", "BLYP relaxation, 7 runs (14 atoms, 6×6×6 k-mesh, spin-polarised): from 5 s (2 steps) to 35 s (5 steps) on 16 vCPUs, summing to 83 s.", "BLYP single point with band energies (14 atoms, 432 k-points, bands at 47 k-points, spin-polarised): 15 s on 16 vCPUs (Intel Xeon).", "BLYP single point with band energies (14 atoms, 432 k-points, bands at 18 k-points, spin-polarised): 26 s on 4 vCPUs (Intel Xeon).", "Together these used 63 vCPU-minutes."]}}